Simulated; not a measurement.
{"formula": "Zr2TiPd3", "space_group": "Imma", "property": "electric field gradients and quadrupole couplings", "method": {"name": "r²SCAN", "program": "our DFT code", "known_error": "These runs use our DFT code's usual PAW data, as the ground state did."}, "notes": ["The gradients are for atoms at rest. Vzz is the tensor's principal value of largest size. A coupling is the size of eQVzz/h, for the isotope's tabulated quadrupole moment Q (Stone, IAEA, INDC(NDS)-0833, 2021). A site's number counts its element's sites in the structure's order.", "The gradients are those of the magnetic state, whose order, uneven filling of the orbitals or slight distortion can give a site a gradient or an asymmetry that the structure's symmetry forbids. Where it makes a site's atoms differ, the largest is given. An NQR line leaves out the hyperfine field of that order, which would split it."], "caution": "Some of these results are doubtful; see the notes after them.", "structure": {"cell": {"a": 4.49, "b": 7.09, "c": 13.156}, "sites": [["Zr", "4e", 0, 0.25, 0.1786], ["Zr", "4e", 0, 0.25, 0.4801], ["Ti", "4e", 0, 0.25, 0.8408], ["Pd", "4a", 0, 0, 0], ["Pd", "8h", 0, 0.0473, 0.6698]], "relaxed_in": "r²SCAN", "starting_structure": "a calculated one from the Alexandria database"}, "values": {"sites": {"Zr1": {"Vzz_1e21_V_per_m2": 5.14, "asymmetry": 0.98, "isotope": "91Zr", "quadrupole_coupling_size_MHz": 21.9, "highest_NQR_line_MHz": 5.8}, "Zr2": {"Vzz_1e21_V_per_m2": 2.27, "asymmetry": 0.21, "isotope": "91Zr", "quadrupole_coupling_size_MHz": 9.65, "highest_NQR_line_MHz": 2.87}, "Ti": {"Vzz_1e21_V_per_m2": -1.66, "asymmetry": 0.25, "Vzz_axis": "along a", "isotope": "49Ti", "quadrupole_coupling_size_MHz": 9.9, "highest_NQR_line_MHz": 2.11}, "Pd1": {"Vzz_1e21_V_per_m2": -2.6, "asymmetry": 0.31, "isotope": "105Pd", "quadrupole_coupling_size_MHz": 41.5, "highest_NQR_line_MHz": 12.2}, "Pd2": {"Vzz_1e21_V_per_m2": -6.59, "asymmetry": 0.34, "isotope": "105Pd", "quadrupole_coupling_size_MHz": 105, "highest_NQR_line_MHz": 30.9}}}, "ground_state": {"method": "r²SCAN", "program": "our DFT code", "energy_above_hull_meV_per_atom": 81, "magnetic_order": "antiferromagnetic", "kind_of_order_is_decided_in_this_method": false}, "notes_on_the_results": {"notes": ["The gradient at Pd1 and Pd2 is what is left of large parts that cancel. In our repeats of gradients over 0.3 × 10²¹ V/m² that passed our other checks, our DFT code's and VASP's sizes differed by over a quarter at 3 of 36 sites of Pd.", "At Zr1, Zr2, Pd1 and Pd2, a coarser mesh of k-points may change the gradient by up to a quarter, or by 0.04 × 10²¹ V/m² where it is small.", "Where the asymmetry is near 1, Vzz's sign and axis say little.", "The remaining notes are on the crystal's structure and ground state.", "The magnetic order is undecided, since the lowest states are too close to rank with confidence. DFT often gives a metal weak moments that the real one lacks, so this one's may not be real."]}, "run_times": {"this_property": ["Our DFT code, r²SCAN single point with electric field gradients (12 atoms, 960 k-points, spin-polarised): 3.7 min on 16 vCPUs (Intel Xeon).", "Our DFT code, r²SCAN single point with electric field gradients on a coarser k-mesh as a check (12 atoms, 480 k-points, spin-polarised): 4.3 min on 4 vCPUs (Intel Xeon).", "Together these used 76 vCPU-minutes."]}}